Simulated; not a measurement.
{"formula": "MgAg4", "space_group": "I4/m", "property": "optical response and colour of a metal", "method": {"name": "r²SCAN", "program": "dft", "known_error": "In our tests on 21 metals, its reflectance near 633 nm missed the measured one by 4 percentage points in the median, but by 19 to 28 in copper, TiN and AuAl₂, and in an earlier test by 38 in VN."}, "notes": ["The spectrum is that of independent particles, without local fields or spin–orbit coupling. The free electrons' damping isn't calculated, but taken as 0.1 eV. The transitions between bands are smeared by 0.1 eV, and their lifetimes, which would smooth peaks and dips, are left out.", "A reflectance is a flat surface's at normal incidence, and the colour is that of its mirror reflection in daylight. They and ε are means over polarisations. The film is free-standing and has that mean ε, and the sunlight is AM1.5G. The sphere is far smaller than the wavelength, and a value for a range is a mean over photon energy.", "r²SCAN puts the filled d bands of Ag too high, so any transitions from them begin too low, in a true metal by some tenths of an eV.", "The lowest plasmon is taken as the first energy at which ε₁ rises through zero with an ε₂ under 2, or under 5 if that zero is sharp. The strongest peak of energy loss can lie far higher."], "values": {"unscreened_plasma_energy_of_free_electrons_eV": 8.63, "least_unscreened_plasma_energy_over_polarisations_eV": 8.46, "polarisation_of_plasmon_and_onset": "none, as they are those of the mean ε", "lowest_plasmon_eV": 7.18, "interband_onset_eV": null, "reflectance_percent": {"450 nm": 59, "550 nm": 92, "633 nm": 95, "650 nm": 95}, "permittivity_at_633_nm": {"ε1": -18, "ε2": 2.1}, "interband_ε2": {"0.5 eV": 63, "0.75 eV": 20, "1 eV": 7.2, "1.25 eV": 3.7, "1.5 eV": 2.0, "2 eV": 1.1, "3 eV": 4.7, "5 eV": 3.6}, "plasmonic_quality_−ε1/ε2_at_633_nm": 8.2, "colour_CIELAB": {"L*": 97, "a*": -7, "b*": 20, "C*": 22}, "sunlight_absorbed_by_an_opaque_piece_percent": 11, "daylight_through_a_10_nm_film_percent": 57, "width_of_hyperbolic_range_eV": 0.0, "absorption_of_a_small_sphere_in_water_um2_per_um3": {"400 to 700 nm": 36, "700 to 1350 nm": 0.58}, "mean_interband_ε2_from_800_to_2500_nm": 14}, "structure": {"cell": {"a": 6.499, "c": 4.123}, "sites": [["Mg", "2a", 0, 0, 0], ["Ag", "8h", 0.2002, 0.4001, 0]], "relaxed_in": "r²SCAN", "starting_structure": "a calculated one from the Alexandria database"}, "ground_state": {"method": "r²SCAN", "program": "dft", "energy_above_hull_meV_per_atom": 2, "magnetic_order": "none"}, "notes_on_the_results": {"notes": ["The free electrons' plasma energy is 8.63 eV (8.7 across c and 8.5 along c). With the transitions between bands, the lowest plasmon lies at 7.18 eV, where the mean ε₁ rises through zero and ε₂, with the free electrons' part, is 1.8.", "Up to 8 eV, the mean ε₂ of the transitions between bands has a local peak of 4.9 at 3.6 eV. It is already over 1 at 0.3 eV, the lowest energy that is looked at, so no onset is given. A clear window, in which it stays under 1 just above the plasmon, is looked for only where the plasmon lies under 5 eV.", "Between 0.5 and 5 eV, a small sphere of it in water absorbs with its most prominent peak at 2.70 eV, where its cross-section for each volume is 113 μm² per μm³ and ε is −4.2 + 2.4i. The sphere's plasmon needs ε₁ near −3.5 and a small ε₂."]}, "run_times": {"this_property": ["r²SCAN single point with independent-particle optics (5 atoms, 768 k-points, 384-point k-mesh for the optics, 72 bands, k·p interpolation between the k-points): 40 s on 4 vCPUs (AMD EPYC)."]}}